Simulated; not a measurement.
{"formula": "KSnAs", "space_group": "P6_3mc", "property": "band gap under pressure", "method": {"name": "r²SCAN+rVV10, from cells of slightly less and more volume with the shape and atoms relaxed, at 0 K", "program": "dft", "known_error": "In our tests of r²SCAN on nine mostly stiff crystals without moments, the gap's dE/d ln V was on average 1.0 eV from the measured one and its dE/dP 7 meV per GPa, though a soft crystal's error per GPa can be many times that."}, "notes": ["The slopes leave out spin–orbit coupling, which can change them."], "caution": "The crystal's structure or ground state is in some doubt; see the notes after the results.", "values": {"gap_slope_with_pressure_meV_per_GPa": 103, "gap_slope_with_log_volume_eV": -3.11, "least_direct_gap_slope_with_log_volume_eV": -2.67, "hydrostatic_bulk_modulus_GPa": 30.3}, "structure": {"cell": {"a": 4.115, "c": 12.682}, "sites": [["K", "2b", "1/3", "2/3", 0], ["Sn", "2a", 0, 0, 0.2181], ["As", "2b", "1/3", "2/3", 0.3221]], "relaxed_in": "r²SCAN+rVV10", "starting_structure": "a measured one from the Crystallography Open Database"}, "ground_state": {"method": "r²SCAN+rVV10", "program": "dft", "energy_above_hull_meV_per_atom": 0, "band_gap_eV": 0.73, "band_gap_with_spin_orbit_eV": 0.68, "magnetic_order": "none"}, "notes_on_the_results": {"notes": ["With 2% less and more volume (steps of 0.02 in ln V), and the shape and atoms relaxed, the pressure changes by +0.63 and −0.58 GPa, which is a bulk modulus of 30.3 GPa. Each 1% of volume changes a by 0.27% and c by 0.47%.", "The r²SCAN+rVV10 gap changes by +64 meV when squeezed and by −60 meV when stretched, so dE/d ln V is −3.11 eV and dE/dP is 102.8 meV per GPa.", "The least direct gap changes by +56 meV when squeezed and by −51 meV when stretched, so its dE/d ln V is −2.67 eV and its dE/dP is 88.1 meV per GPa.", "The remaining notes are on the crystal's structure and ground state.", "At its size, the gap in r²SCAN+rVV10 is typically 20 to 40% too narrow, by our tests, and can be under half the real one."]}, "run_times": {"this_property": ["r²SCAN+rVV10 relaxation in a fixed cell, 5 runs (6 atoms, 243 k-points): from 12 s (1 step) to 26 s (4 steps) on 4 vCPUs (AMD EPYC), summing to 1.7 min.", "r²SCAN+rVV10 single point with band energies, 3 runs (6 atoms, 192 k-points, bands at 41 k-points): 14 to 16 s each on 4 vCPUs (AMD EPYC), summing to 44 s.", "Together these used 9.7 vCPU-minutes."]}}